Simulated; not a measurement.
{"formula": "Ta3Fe8Ga", "space_group": "P3m1", "property": "magnetocrystalline anisotropy and orbital moments", "method": {"name": "r²SCAN with spin–orbit coupling, in the projected form, by second variation, summed by tetrahedra, without the spins' canting", "program": "dft", "known_error": "On 20 ferromagnetic metals in our tests, given their measured structures and orders, it had the measured easy direction for 16 and the anisotropy constant within a factor of two for 10, but another order can reverse its sign. r²SCAN has no unique form for spins that can tilt. On 60 random magnets with small cells, in the DFT code but with smearing, older PAW data and coarser k-meshes, the spin–orbit part in its multicollinear form, which we trust less, differed from the projected form's by a median of 21%, and had the other sign for 6."}, "notes": ["The anisotropy field is 2K/M, the magnetic hardness is √(K/μ₀M²), and the bound on the energy product is for a coercivity as large as that field.", "With so heavy an element, second variation can be a third off a self-consistent result.", "The anisotropy is for 0 K, and includes the dipolar energy. We haven't tested the orbital moments against measurements.", "An element's sites are numbered as they come in the structure.", "The remaining notes are on the crystal's structure and ground state.", "r²SCAN puts the magnetic metals Cr, Fe and Co too low in energy beside many of their compounds, so one that has been made can seem unstable, most of all where that element is among its competing phases.", "r²SCAN can give a metal moments that are too large, or that the real one lacks, and can choose the wrong order."], "structure": {"cell": {"a": 4.83, "c": 7.838}, "sites": [["Ta", "1a", 0, 0, 0], ["Ta", "1a", 0, 0, 0.3819], ["Ta", "1b", "1/3", "2/3", 0.5105], ["Fe", "1c", "2/3", "1/3", 0.4414], ["Fe", "1c", "2/3", "1/3", 0.9422], ["Fe", "3d", 0.4967, 0.5033, 0.1929], ["Fe", "3d", 0.8351, 0.1649, 0.6922], ["Ga", "1b", "1/3", "2/3", 0.885]], "relaxed_in": "r²SCAN", "starting_structure": "a calculated one, made by putting other elements into a structure from the Materials Project or the Crystallography Open Database and relaxing it with the learned potential PET-OMat"}, "values": {"anisotropy_constant_MJ_per_m3": 1.62, "anisotropy_energy_meV_per_magnetic_atom": 0.2, "easy_axis": "c", "direction_is_clear_of_the_k_point_error": true, "anisotropy_field_T": 3.5, "magnetic_hardness_parameter": 1.23, "bound_on_the_energy_product_kJ_per_m3": 269, "spin_magnetisation_T": 1.16, "orbital_moments_μB": {"spins along c": {"Ta1": -0.037, "Ta2": -0.007, "Ta3": -0.037, "Fe1": 0.082, "Fe2": 0.067, "Fe3": 0.054, "Fe4": 0.053, "Ga": -0.002}, "spins along a": {"Ta1": -0.035, "Ta2": -0.015, "Ta3": -0.027, "Fe1": 0.05, "Fe2": 0.056, "Fe3": 0.066, "Fe4": 0.061, "Ga": -0.005}}}, "ground_state": {"method": "r²SCAN", "program": "dft", "energy_above_hull_meV_per_atom": 60, "magnetic_order": "ferrimagnetic"}, "notes_on_the_results": {"notes": ["Spin–orbit coupling is added to the collinear state by second variation. In r²SCAN the spin moments within atomic spheres are Ta1 −0.63, Ta2 −0.40, Ta3 −0.54, Fe1 2.46, Fe2 2.45, Fe3 2.33, Fe4 2.37, Ga −0.06 μB. The magnetic atoms are taken to be those of Fe1, Fe2, Fe3 and Fe4.", "The easy axis is c. Spins at right angles to it, along a, cost 0.200 meV per magnetic atom more, so K = 1.62 MJ/m³, to within about 0.19 from the k-points and how they are summed.", "In meV per magnetic atom, the energy along a less that along c is made of +0.151 from spin–orbit coupling in second variation with smearing, +0.047 from removing the smearing and +0.002 from the dipolar fields between the atoms (without a sample's shape). Half the change in each element's spin–orbit energy is Ta +0.098, Fe +0.028, Ga +0.002. That splits what two elements cause together equally between them, and would add up to the first part if second order were exact.", "Orbital moments are means over a site's atoms, projected on orthogonalised (Löwdin) atomic orbitals, in second variation, and positive where parallel to the atom's spin.", "The dipolar part is summed over the spin density of the run without spin–orbit coupling. It leaves out each atom's field on itself, taking an atom to be all the points that lie nearest to it.", "In its projected form, r²SCAN sees the spin density only along the direction that is being tested, so a tilt of the spins away from that direction has no exchange field. Symmetry lets the spins cant when they lie along some of these directions. The projected form leaves out the energy of that canting, which can exceed the whole anisotropy, and reverse its sign.", "The finest k-mesh has 7,776 points. The directions' energies are summed on it by tetrahedra, which have no smearing but converge more slowly with the k-mesh. The density, the spin and orbital moments and the elements' shares have a Gaussian smearing of 0.1 eV. The PAW data and the cutoff, of 561 eV, are the defaults of the DFT code."]}, "run_times": {"this_property": ["r²SCAN single point (12 atoms, 288 k-points, spin-polarised): 2.2 min on 8 vCPUs (Intel Xeon).", "NumPy and SciPy, dipolar sum over the spin density: 6 s on 8 vCPUs (Intel Xeon).", "r²SCAN single point with force-theorem magnetic anisotropy, continued from the converged state, 2 runs (12 atoms, 288 k-points, spin-polarised): 10 min (2,304-point k-mesh for the non-self-consistent bands) and 20 min (7,776-point k-mesh for the non-self-consistent bands) on 8 vCPUs (Intel Xeon).", "Together these used 4.3 vCPU-hours."]}}